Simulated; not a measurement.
{"formula": "C8H10KNO6S", "space_group": "P-1", "property": "effective masses", "method": {"name": "r²SCAN+rVV10 without spin–orbit coupling or phonons, as the bare bands' conductivity masses, averaged over each edge's carriers at 300 K", "program": "The DFT code and BoltzTraP2 26.3.1"}, "notes": ["A carrier's mass is the harmonic mean over directions.", "The distance to the next band is the least at one k-point, among the states within 0.1 eV of the edge.", "A density-of-states mass gives the effective density of states at 300 K, and can lie under the conductivity mass where a band isn't parabolic.", "Values are capped at 50 mₑ. A heavier mass is only rough, and the interpolation's noise can make it far too light.", "Coordinates of k are in the reciprocal axes of the conventional cell.", "The remaining notes are on the crystal's structure and ground state.", "The gap in r²SCAN+rVV10 is typically 20 to 30% too narrow, by our tests."], "caution": "Some of these results are doubtful; see the notes after them.", "structure": {"cell": {"a": 6.724, "b": 6.882, "c": 12.021, "alpha": 88.08, "beta": 81.43, "gamma": 78.88}, "sites": [["K", "2i", 0.2042, 0.2073, 0.0529], ["C", "2i", 0.1007, 0.6392, 0.3375], ["C", "2i", 0.1075, 0.7026, 0.4448], ["C", "2i", 0.2792, 0.6059, 0.2605], ["C", "2i", 0.2925, 0.7319, 0.4755], ["C", "2i", 0.3809, 0.8878, 0.7589], ["C", "2i", 0.4399, 0.8317, 0.6372], ["C", "2i", 0.4639, 0.633, 0.2895], ["C", "2i", 0.4715, 0.6954, 0.3972], ["O", "2i", 0.0429, 0.8433, 0.1031], ["O", "2i", 0.1133, 0.1249, 0.2794], ["O", "2i", 0.2095, 0.591, 0.9636], ["O", "2i", 0.2729, 0.5383, 0.1532], ["O", "2i", 0.3809, 0.1853, 0.4101], ["O", "2i", 0.4065, 0.8064, 0.0408], ["N", "2i", 0.285, 0.7967, 0.5854], ["H", "2i", 0.0316, 0.2705, 0.4949], ["H", "2i", 0.0411, 0.3851, 0.6873], ["H", "2i", 0.1276, -0.0166, 0.2709], ["H", "2i", 0.1429, 0.8184, 0.6333], ["H", "2i", 0.216, 0.1419, 0.3281], ["H", "2i", 0.2172, 0.9402, 0.7823], ["H", "2i", 0.4263, 0.7573, 0.8102], ["H", "2i", 0.3862, 0.2828, 0.5787], ["H", "2i", 0.3996, 0.3957, 0.7728], ["H", "2i", 0.4637, 1.0012, 0.7779], ["S", "2i", 0.2306, 0.7097, 0.0567]], "relaxed_in": "r²SCAN+rVV10", "starting_structure": "a measured one from the Crystallography Open Database"}, "values": {"electron_mass_mₑ": 5.2, "electron_masses_by_direction_mₑ": {"at 15° from [110]": 2.5, "at 16° from [1−10]": 6.8, "normal to the ab plane": 37}, "electron_mass_within_layers_mₑ": 3.6, "electron_density_of_states_mass_mₑ": 6.0, "effective_density_of_conduction_states_at_300_K_per_cm3": 3.7e+20, "conduction_bottom_at": "near k = (0.09, 0.49, −0.32)", "distance_to_the_next_conduction_band_eV": 0.07, "hole_mass_mₑ": 27, "hole_masses_by_direction_mₑ": {"along b": 12, "at 11° from the normal to the bc plane": "over 50", "at 3° from the normal to the ab plane": "over 50"}, "hole_mass_within_layers_mₑ": 19, "hole_density_of_states_mass_mₑ": 14, "effective_density_of_valence_states_at_300_K_per_cm3": 1.3e+21, "valence_top_at": "zone-boundary point k = (0.5, 0, 0)", "distance_to_the_next_valence_band_eV": 0.01}, "ground_state": {"method": "r²SCAN+rVV10", "program": "dft", "energy_above_hull_meV_per_atom": 157, "magnetic_order": "none"}, "notes_on_the_results": {"notes": ["Holes, whose edge lies at the zone-boundary point k = (0.5, 0, 0): 11.6 mₑ along b, 52 at 11° from the normal to the bc plane and 220 at 3° from the normal to the ab plane, with a harmonic mean of 27.2. Within the layers the mass runs from 11.6 mₑ along b to 52 at 8° from the normal to the bc plane, with a harmonic mean of 18.9, or 18.8 with the heavier counted as 50. Their density-of-states mass, with all bands and valleys, is 13.8 mₑ. At the edge's own wavevector, the next band lies 0.14 eV lower. Among the states within 0.1 eV of the edge, that vertical distance falls to about 0.01 eV."], "on_the_method": {"known_error": "We have no test on bands as narrow as its electrons' and holes', whose masses depend strongly on the functional, and whose real carriers often hop as small polarons."}}, "run_times": {"this_property": ["r²SCAN+rVV10 single point with band energies, 6 runs (54 atoms, 24 k-points): from 11 s (bands at 1 k-point) to 67 s (bands at 320 k-points) on 16 vCPUs (AMD EPYC), summing to 3.9 min.", "BoltzTraP2, band interpolation and Boltzmann transport (54 atoms, 6 bands, 409 irreducible k-points): 5 s on 4 vCPUs (Intel Xeon).", "Together these used 62 vCPU-minutes."]}}